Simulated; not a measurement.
{"formula": "AlI3", "space_group": "P2_1/c", "property": "relaxed structure and ground state", "method": {"name": "PBE", "program": "dft", "in_general": "The crystal is relaxed with density functional theory in a plane-wave PAW code, using PBE, a GGA functional, with spin. DFT starts from a learned potential's guess (PET-MAD or PET-OMat) where that lies near the starting structure, and from the starting structure too where the guess goes far. A few collinear magnetic orders are tried wherever a moment survives, and the relaxation keeps the starting symmetry unless such an order lowers it. All this is at 0 K, for perfectly ordered crystals, without zero-point energy, spin–orbit coupling, a Hubbard U or long-range dispersion forces.", "caveats": ["Spin–orbit coupling, which is left out, may narrow this gap. In our tests on 207 iodides, pooled over methods from PBE and r²SCAN to hybrids and G₀W₀, it took 0.2 eV off the gap in the median, and up to 0.5."]}, "caution": "Some of these results are doubtful; see the notes after them.", "structure": {"cell": {"a": 10.349, "b": 6.942, "c": 12.869, "beta": 108.59}, "sites": [["Al", "4e", 0.1838, 0.0077, 0.0464], ["I", "4e", 0.0036, 0.7054, 0.3936], ["I", "4e", 0.3056, 0.2718, 0.456], ["I", "4e", 0.3178, 0.7018, 0.7005]], "relaxed_in": "PBE", "starting_structure": "a measured one from the Crystallography Open Database", "before_relaxation": {"space_group": "P2_1/c", "cell": {"a": 9.591, "b": 6.069, "c": 11.902, "beta": 108.05}, "sites": [["Al", "4e", 0.1947, 0.0019, 0.0485], ["I", "4e", 0.0008, 0.7312, 0.3833], ["I", "4e", 0.3274, 0.2495, 0.4538], ["I", "4e", 0.3295, 0.7448, 0.7094]]}}, "values": {"volume_Å3_per_atom": 54.77, "density_g_per_cm3": 3.09, "formation_energy_eV_per_atom": -0.675, "band_gap_eV": 3.29, "least_direct_gap_eV": 3.3, "magnetic_order": "none"}, "measured": ["Measured at an unlisted temperature: a = 9.591 Å, b = 6.069 Å, c = 11.902 Å and β = 108.05° (Zeitschrift für Kristallographie 219, 88, 2004; COD 8104000). The relaxed volume is 33.0% larger. In the measured cell, the relaxed fractional coordinates put every atom within 0.30 Å of its measured place."], "notes_on_the_results": {"notes": ["Relaxed AlI₃: space group P2_1/c, 16 atoms in the primitive cell, 54.77 Å³ per atom, 3.09 g/cm³", "Neighbours: Al has 4 I (2 at 2.49 and 2 at 2.68 Å) [AlI₄ tetrahedron, angles 95 to 120°]. I1 has 2 Al at 2.68 Å (85° apart). I2 has 1 Al at 2.49 Å. I3 has 1 Al at 2.49 Å. The shortest Al–Al distance is 3.61 Å.", "The strongest bonds, judged by their lengths, form separate Al₂I₆ groups, and the shortest contact between those is I–I at 4.64 Å.", "Formation energy: −0.675 eV per atom, from fcc Al (space group Fm-3m) and solid I₂ (space group Cmce).", "Magnetism: no moments survive from a start with parallel spins.", "Band gap (PBE): 3.29 eV, indirect, from Γ to a point near k = (0.24, 0.25, −0.24). At their nearest, the two edges' k-points lie 0.28 Å⁻¹ apart. The least direct gap is 3.30 eV, at Γ. Spin–orbit coupling, which is left out, may narrow this gap. In our tests on 207 iodides, pooled over methods from PBE and r²SCAN to hybrids and G₀W₀, it took 0.2 eV off the gap in the median, and up to 0.5. Here k is in the reciprocal axes of the conventional cell."], "on_the_method": {"caveats": ["Its layers, chains or molecules are all but unbound in this functional, so its volume probably depends on where the relaxation stopped."]}}, "run_times": {"this_calculation": ["PBE single point (16 atoms, 18 k-points, spin-polarised): 18 s on 4 vCPUs (AMD EPYC).", "PBE relaxation, 2 runs (16 atoms): 12 s (12 k-points, 2 steps) and 48 s (18 k-points, 11 steps) on 4 vCPUs (AMD EPYC).", "PBE relaxation (16 atoms, 50 k-points, 2 steps): 9 s on 16 vCPUs (AMD EPYC).", "PBE single point with band energies, 3 runs (16 atoms, 12 k-points): from 8 s (bands at 27 k-points) to 13 s (bands at 55 k-points) on 16 vCPUs (AMD EPYC), summing to 31 s.", "Together these used 16 vCPU-minutes."]}}